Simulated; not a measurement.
{"formula": "Bi2Fe4O9", "space_group": "Pbam", "property": "infrared spectrum", "method": {"name": "PBEsol+U (U = 3.5 eV on Fe), from the harmonic vibrations at Γ and the Born charges", "program": "dft", "known_error": "In our tests of r²SCAN on 200 measured infrared and Raman lines of 41 crystals, half of the frequencies were within 1.6% and nine in ten within 7%, soft ones worst, but no intensity was compared with a measurement; none of those tests was in PBEsol+U."}, "notes": ["By symmetry, the optical modes are 12Ag + 12B1g + 9B2g + 9B3g, seen in Raman spectra alone; 8B1u + 14B2u + 14B3u, seen in infrared spectra alone; and 9Au, seen in neither.", "The magnetic order has less symmetry than the atoms, and the modes are averaged over its domains, so any splitting that it causes is left out.", "The lines are at their harmonic, transverse frequencies. Stability away from Γ wasn't calculated. Only some are described one by one, mostly the strongest. Intensities are areas, averaged over directions and for a mole of the formula as it's written. A relative one has the largest as 100, and is null where symmetry forbids the line. Brackets give the direction of the field that is absorbed. Only the main shares of the kinetic energy are given. A line with no motion named may still stretch bonds.", "The values leave out spin–orbit coupling.", "The remaining notes are on the crystal's structure and ground state.", "A non-collinear magnetic order, of which none was calculated, may be lower.", "In our tests on oxides, the gap in r²SCAN with a U missed measured ones by 0.5 eV on average, and was about as often too wide as too narrow.", "r²SCAN+U can choose the wrong magnetic order, or give one to a crystal that really has none."], "caution": "Some of these results are doubtful; see the notes after them.", "values": {"infrared_active_lines": 36, "strongest_line_cm-1": 378, "its_intensity_km_per_mol": 2336, "total_intensity_km_per_mol": 14889, "highest_polar_longitudinal_frequency_cm-1": 822, "lines": [{"frequency_cm-1": 26, "symmetry": "Au", "relative_intensity": null, "raman_active": false, "kinetic_energy": "Bi 57%, O 33%"}, {"frequency_cm-1": 320, "symmetry": "B1u (∥ c)", "relative_intensity": 100, "raman_active": false, "kinetic_energy": "O 79%, Fe 20%", "motion": "stretches Fe–O"}, {"frequency_cm-1": 333, "symmetry": "B3u (∥ a)", "relative_intensity": 22, "raman_active": false, "kinetic_energy": "O 48%, Fe 48%"}, {"frequency_cm-1": 338, "symmetry": "B2u (∥ b)", "relative_intensity": 48, "raman_active": false, "kinetic_energy": "O 60%, Fe 34%"}, {"frequency_cm-1": 378, "symmetry": "B2u (∥ b)", "relative_intensity": 100, "raman_active": false, "kinetic_energy": "O 92%"}, {"frequency_cm-1": 464, "symmetry": "B3u (∥ a)", "relative_intensity": 35, "raman_active": false, "kinetic_energy": "O 90%", "motion": "stretches Fe–O"}, {"frequency_cm-1": 558, "symmetry": "B1u (∥ c)", "relative_intensity": 65, "raman_active": false, "kinetic_energy": "O 89%", "motion": "stretches Fe–O"}, {"frequency_cm-1": 595, "symmetry": "B2u (∥ b)", "relative_intensity": 26, "raman_active": false, "kinetic_energy": "O 90%", "motion": "stretches Fe–O"}, {"frequency_cm-1": 618, "symmetry": "B3u (∥ a)", "relative_intensity": 67, "raman_active": false, "kinetic_energy": "O 87%", "motion": "stretches Fe–O"}, {"frequency_cm-1": 811, "symmetry": "B3u (∥ a)", "relative_intensity": 13, "raman_active": false, "kinetic_energy": "O 91%", "motion": "stretches Fe–O"}], "all_absorbing_lines_cm-1": [61, 86, 104, 106, 112, 115, 124, 137, 146, 174, 181, 198, 216, 233, 269, 284, 288, 293, 319, 320, 333, 338, 347, 378, 407, 464, 501, 507, 511, 558, 595, 618, 627, 628, 807, 811], "their_relative_intensities": [2, 1, 0, 4, 3, 4, 7, 4, 0, 0, 8, 2, 11, 4, 22, 10, 4, 9, 21, 100, 22, 48, 0, 100, 13, 35, 2, 3, 2, 65, 26, 67, 7, 3, 17, 13]}, "structure": {"cell": {"a": 8.034, "b": 8.462, "c": 6.036}, "sites": [["Bi", "4g", 0.1795, 0.3245, 0], ["Fe", "4e", 0, 0, 0.2592], ["Fe", "4h", 0.1474, 0.6638, 0.5], ["O", "2d", 0, 0.5, 0.5], ["O", "4g", 0.1504, 0.0692, 0], ["O", "4h", 0.1339, 0.0932, 0.5], ["O", "8i", 0.1304, 0.7939, 0.2415]], "relaxed_in": "r²SCAN+U (U = 2.5 eV on Fe)", "starting_structure": "a measured one from the Crystallography Open Database"}, "ground_state": {"method": "r²SCAN+U", "program": "dft", "energy_above_hull_meV_per_atom": 0, "magnetic_order": "antiferromagnetic"}, "notes_on_the_results": {"notes": ["Perturbation theory here doesn't take r²SCAN+U with spin, so the crystal was relaxed again in PBEsol+U, with a U of 3.5 eV on Fe. These results are for that crystal, and the structure that is given is the one from which it began. The new cell is 0.9% smaller, and its gap on the k-mesh is 1.92 eV.", "The second strongest line, at 320 cm⁻¹, is 100% as strong as the strongest, so a small error could make them change places.", "The Born charges, as means over directions and each element's atoms, are 4.02 for Bi, 3.58 for Fe and −2.48 for O.", "The remaining notes are on the crystal's structure and ground state.", "In its magnetic order, a distortion shifts atoms by up to 0.01 Å, which is averaged out in the structure that is given."]}, "run_times": {"this_property": ["PBEsol+U single point, 2 runs (60 atoms, spin-polarised): 81 s (16 k-points) and 2.3 min (54 k-points) on 16 vCPUs.", "PBEsol+U relaxation (60 atoms, 16 k-points, spin-polarised, 7 steps): 6.3 min on 16 vCPUs (AMD EPYC).", "PBEsol+U single point with band energies, 2 runs (60 atoms, 54 k-points, spin-polarised): 5.8 min (bands at 26 k-points) and 9.1 min (bands at 40 k-points) on 16 vCPUs (AMD EPYC).", "PBEsol+U DFPT Γ-point phonons, permittivity and Born charges with their ground state (60 atoms, 24 k-points, 96-point k-mesh for the field's response in a reduced basis, spin-polarised): 7.8 h on 32 vCPUs (Intel Xeon).", "Together these used 256 vCPU-hours."]}}